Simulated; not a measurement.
{"formula": "La8IrAs3Te4", "space_group": "R-3m", "property": "magnetic moments under pressure", "method": {"name": "r²SCAN+rVV10, from cells of slightly less and more volume with the shape and atoms relaxed, at 0 K", "program": "dft", "known_error": "In our tests of r²SCAN on three strongly magnetic metals, the net moment's fall with pressure was within 12% of the measured one in two of them, but three times too small in YFe₂, and in 29 crystals whose d ln m/d ln V was 1 or more, another meta-GGA found no magnetic order in half, and typically differed by a factor of two in the rest."}, "notes": ["The values leave out spin–orbit coupling."], "caution": "The crystal's structure or ground state is in some doubt; see the notes after the results.", "values": {"log_moment_slope_with_log_volume": 2.89, "hydrostatic_bulk_modulus_GPa": 61.9}, "structure": {"cell": {"a": 8.846, "c": 22.279}, "sites": [["La", "6c", 0, 0, 0.2585], ["La", "18h", 0.1602, 0.8398, 0.0723], ["Ir", "3a", 0, 0, 0], ["As", "9e", 0.5, 0, 0], ["Te", "3b", 0, 0, 0.5], ["Te", "9d", 0.5, 0, 0.5]], "relaxed_in": "r²SCAN+rVV10", "starting_structure": "a calculated one from the Alexandria database"}, "ground_state": {"method": "r²SCAN+rVV10", "program": "dft", "energy_above_hull_meV_per_atom": 20, "magnetic_order": "ferromagnetic", "kind_of_order_is_decided_in_this_method": false}, "notes_on_the_results": {"notes": ["With 2% less and more volume (steps of 0.02 in ln V), and the shape and atoms relaxed, in the same magnetic order, the pressure changes by +1.28 and −1.19 GPa, which is a bulk modulus of 61.9 GPa. Each 1% of volume changes a by 0.33% and c by 0.34%.", "The integral of the spin density's size, which is 0.17 μB per atom, changes by −6.91% when squeezed and by +4.64% when stretched, so d ln m/d ln V is 2.89. The net moment changes by −0.158 and +0.101 μB per formula unit.", "The remaining notes are on the crystal's structure and ground state.", "The magnetic order is undecided, since a rougher run with opposed spins, which are slight within the atomic spheres, ended near or below parallel spins and wasn't followed up. DFT often gives a metal weak moments that the real one lacks, so this one's may not be real."]}, "run_times": {"this_property": ["r²SCAN+rVV10 relaxation in a fixed cell, 5 runs (16 atoms, 6×6×6 k-mesh, spin-polarised): from 64 s (1 step) to 2.1 min (4 steps) on 16 vCPUs (Intel Xeon), summing to 8.1 min."]}}